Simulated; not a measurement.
{"title": "Al(CH₃)₃(g) → Al(CH₃)₂* + CH₃*, at two neighbouring atoms of a step's edge (bare C and bare C) on otherwise H-covered 4H-SiC(0001) with bilayer steps", "sort": "dissociative adsorption", "process": "epitaxy on 4H-SiC from the vapour, or its doping, pretreatment or contamination", "equation": "Al(CH₃)₃(g) → Al(CH₃)₂* + CH₃*", "surface": "H-covered 4H-SiC(0001) with bilayer steps: the face that ends in Si, with a strip of the top bilayer, four zigzag chains wide, that runs along ⟨11-20⟩ and repeats every eight. The slab is two atomic layers thinner between the strips. The site is at the edge that ends in atoms with one dangling bond each. At the other edge, a top atom of Si is bonded to the lower terrace, and one of C bears two H. The terraces are far narrower than an off-axis wafer's, and only one of the polytype's two sorts of bilayer is on top. Each dangling bond bears H, except at the reacting site. The site is two neighbouring atoms of a step's edge (C and C), which are bare. What it costs to uncover a site isn't counted. In the equation, * marks a group on the surface.", "molecules": ["trimethylaluminium"], "series": [{"series": "dissociative adsorption, as the face changes (reaction: Al(CH₃)₃(g) → Al(CH₃)₂* + CH₃*; crystal: 4H-SiC; cover of the other sites: H)", "what_changes": "the face", "here": "(0001) with bilayer steps, at two neighbouring atoms of a step's edge (bare C and bare C)"}, {"series": "dissociative adsorption, as the reaction changes (crystal: 4H-SiC; face: (0001) with bilayer steps; cover of the other sites: H; at two neighbouring atoms of a step's edge (bare C and bare C))", "what_changes": "the reaction", "here": "Al(CH₃)₃(g) → Al(CH₃)₂* + CH₃*"}, {"series": "dissociative adsorption, as the site changes (reaction: Al(CH₃)₃(g) → Al(CH₃)₂* + CH₃*; crystal: 4H-SiC; face: (0001) with bilayer steps; cover of the other sites: H)", "what_changes": "the site", "here": "at two neighbouring atoms of a step's edge (bare C and bare C)"}], "method": {"slab": "The slab has 6 atomic layers, and was built at the bulk's r²SCAN+rVV10 lattice constants. Its lowest two layers are held, as is the underside's ending of H. The top's reconstruction and cover were chosen, and weren't tested against others. For this record DFT relaxed all but the 96 held atoms of the slab's 222 (Si₈₀C₈₀H₆₂), in a periodic cell of 12.30 by 21.30 Å at 90° (2.62 nm²) that is 25 Å high.", "dft": "Plane-wave PAW DFT in our DFT code, with a cutoff of 510 eV (around which the plane waves fade out), the single k-point (0.25, 0.25), Gaussian smearing of 0.02 eV and a dipole correction. Each gas is one molecule in a box, at the same cutoff. Structures were converged on r²SCAN+rVV10's own forces, to 0.03 eV/Å unless a doubt says otherwise, by our optimiser, in which a learned potential only chooses the next point. Each energy is then a single point with a search for lower electronic states, magnetic ones included. The values in HSE06-D3(BJ), rev-vdW-DF2, RPBE and ωB97M-V are such single points on r²SCAN+rVV10's structures, and not those methods' own minima or saddles. RPBE has no dispersion term, so can put a state that dispersion binds, as it does a large adsorbed molecule, far too high.", "search": "Paths were searched with the potential PET-MAD (PET-MAD-S 1.6, learned from r²SCAN without spin), with D3(BJ) added. From 2 choices of reacting atoms it relaxed 293 poses with the bonds half made, tried to climb from 11 of them to saddles, and drove the bonds from 30 other starts, and found 30 paths, repeats included. 2 of the lowest paths were then tried in DFT. The record gives one that runs downhill from the gas if there is one, and otherwise the lowest, preferring those without side reactions. Each saddle has a negative curvature in DFT, and was followed down on both sides. A lower path, or another reaction altogether, may exist. Any barrier between the gas and the path's start wasn't searched for in DFT.", "zero_point_terms": "They are harmonic, from the vibrations of 14 atoms at and around the reacting bonds, with all the others held. Each is for r²SCAN+rVV10's own states, and needn't suit a method whose value is between others. None is given for a value whose free molecule isn't wholly among those atoms.", "warnings": "The optimiser's points go through the program's interface for dynamics, which can warn of a trajectory's energy whenever the search jumps to an unrelated structure. A real change of electronic state at a given structure shows against its single point, and is then listed as a doubt."}, "known_errors": ["This sort of step missed our check against measurements. Against 3 measured activation energies of hydrides' and HCl's sticking on Si(001) and Ge(001), with zero-point terms added and the lowest of our mechanisms for each, r²SCAN+rVV10 was off by 0.33 eV on average (98% of their mean size), and too low in each. On the same structures the error was 0.26 eV (77%) in HSE06-D3(BJ), 0.21 eV (62%) in rev-vdW-DF2, 0.19 eV (57%) in RPBE. An apparent activation energy of sticking is only a rough measure of the saddle's energy from the gas.", "In 94 random steps of this kind, a second search with two to four times the tries found a path more than 0.1 eV lower, or one with no barrier, in 6, where barriers averaged 1.0 eV. Six slower ones hadn't ended, and neither search can find a mechanism that wasn't among its routes.", "On our structures, mostly of non-metals, VASP's single points repeated 133 of r²SCAN+rVV10's barriers to 0.008 eV on average (1% of their mean size), and 159 reaction energies to 0.012 eV (1%). A finer k-mesh moved such values by under 0.01 eV on average (under 1%), and by 0.17 eV at most.", "Energies are electronic ones, extrapolated to no smearing, with no zero-point, thermal or entropy terms and no spin–orbit coupling. They hold for this slab and coverage, and the slab's size wasn't varied for this case."], "doubts": ["Some of these results are doubtful; see the notes after them."], "reacting_bonds": {"site_and_mechanism": "Al(CH₃)₂ goes to a surface C atom and CH₃ to the other", "bonds_to_form": ["Al223–C30", "C224–C31"], "bonds_to_break": ["Al223–C224"]}, "outcome": "One saddle was found on the path.", "values": [{"quantity": "barrier", "definition": "The energy of the saddle less that of the path's start.", "eV": {"r²SCAN+rVV10": 1.16, "HSE06-D3(BJ)": 1.18, "rev-vdW-DF2": 0.8, "RPBE": 1.14}, "agreement": "The slab's 3 methods with dispersion span 0.38 eV, or 33% of r²SCAN+rVV10's value.", "zero_point_term_to_add_eV": {"r²SCAN+rVV10": -0.03}}, {"quantity": "saddle's energy from the gas", "definition": "The energy of the saddle less that of the reactants apart. It's negative where the saddle lies below the gas's level.", "eV": {"r²SCAN+rVV10": 0.67, "HSE06-D3(BJ)": 0.56, "rev-vdW-DF2": 0.34, "RPBE": 1.34}, "agreement": "The slab's 3 methods with dispersion agree on the sign, and span 0.33 eV, or 49% of r²SCAN+rVV10's value. RPBE, without dispersion, has the same sign as r²SCAN+rVV10."}, {"quantity": "reverse barrier", "definition": "The energy of the saddle less that of the path's end.", "eV": {"r²SCAN+rVV10": 3.84, "HSE06-D3(BJ)": 4.24, "rev-vdW-DF2": 3.64, "RPBE": 3.29}, "agreement": "The slab's 3 methods with dispersion span 0.60 eV, or 16% of r²SCAN+rVV10's value.", "zero_point_term_to_add_eV": {"r²SCAN+rVV10": -0.14}}, {"quantity": "largest rise", "definition": "Each method's own largest rise from one state to a later one, between the reactants and the products, among the states that it calculated. In r²SCAN+rVV10 it's from the path's start to the saddle.", "eV": {"r²SCAN+rVV10": 1.16, "HSE06-D3(BJ)": 1.18, "rev-vdW-DF2": 0.8, "RPBE": 1.34}, "agreement": "The slab's 3 methods with dispersion span 0.38 eV, or 33% of r²SCAN+rVV10's value.", "zero_point_term_to_add_eV": {"r²SCAN+rVV10": -0.03}}, {"quantity": "adsorption energy", "definition": "The energy of the path's start less that of the reactants apart. It's negative where the gas binds, before it reacts. Only places near the reacting sites were searched.", "eV": {"r²SCAN+rVV10": -0.49, "HSE06-D3(BJ)": -0.62, "rev-vdW-DF2": -0.46, "RPBE": 0.2}, "agreement": "The slab's 3 methods with dispersion agree on the sign, and span 0.16 eV, or 33% of r²SCAN+rVV10's value. RPBE, without dispersion, has the opposite sign to r²SCAN+rVV10."}, {"quantity": "reaction energy", "definition": "The energy of the path's end less that of the reactants apart. It's negative where the step releases energy. The product is the minimum in which this path ends, and may not be the lowest.", "eV": {"r²SCAN+rVV10": -3.18, "HSE06-D3(BJ)": -3.68, "rev-vdW-DF2": -3.3, "RPBE": -1.95}, "agreement": "The slab's 3 methods with dispersion agree on the sign, and span 0.50 eV, or 16% of r²SCAN+rVV10's value. RPBE, without dispersion, has the same sign as r²SCAN+rVV10."}], "rate_constants": {"about": "log₁₀ of rates in s⁻¹ over one saddle at one site, by harmonic transition-state theory. Each takes its method's energies, and r²SCAN+rVV10's quantum vibrations of the atoms that the zero-point terms cover, with those under 50 cm⁻¹ raised to that. The spread is that of the methods with dispersion. It isn't the whole error, since tunnelling, other paths, anharmonic motion and the other atoms' entropy are left out. None is given where a barrier is too low for the theory, or from a molecule that the method binds by under 3kT. They haven't been checked against measurements, and aren't rates of growth or etching.", "tables": [{"of": "From the path's start over the saddle. The molecule can desorb instead, so this doesn't rank gases by how readily they react.", "rates": [{"celsius": 1100, "log10_per_second": {"r²SCAN+rVV10": 8.0, "HSE06-D3(BJ)": 7.9, "rev-vdW-DF2": 9.3, "RPBE": null}, "spread_in_decades": 1.4}, {"celsius": 1350, "log10_per_second": {"r²SCAN+rVV10": 8.7, "HSE06-D3(BJ)": 8.6, "rev-vdW-DF2": 9.8, "RPBE": null}, "spread_in_decades": 1.2}, {"celsius": 1600, "log10_per_second": {"r²SCAN+rVV10": 9.1, "HSE06-D3(BJ)": 9.1, "rev-vdW-DF2": null, "RPBE": null}}]}, {"of": "Backwards from the path's end over the saddle.", "rates": [{"celsius": 1100, "log10_per_second": {"r²SCAN+rVV10": 0.1, "HSE06-D3(BJ)": -1.3, "rev-vdW-DF2": 0.8, "RPBE": 2.1}, "spread_in_decades": 2.1}, {"celsius": 1350, "log10_per_second": {"r²SCAN+rVV10": 2.3, "HSE06-D3(BJ)": 1.0, "rev-vdW-DF2": 2.9, "RPBE": 4.0}, "spread_in_decades": 1.9}, {"celsius": 1600, "log10_per_second": {"r²SCAN+rVV10": 3.8, "HSE06-D3(BJ)": 2.8, "rev-vdW-DF2": 4.4, "RPBE": 5.3}, "spread_in_decades": 1.6}]}]}, "notes": ["Where two minima follow each other on the path, the saddle between them wasn't located. They can differ in conformation or in bonding."], "states": {"about": "All of these are r²SCAN+rVV10's, unless a key names another method. An atom's number is its place in the cell, and a bonded neighbour is any atom within about 1.3 times the sum of the covalent radii, which at a saddle can be a mere contact. Energies count from the surface before the step, with any arriving gas far away. An imaginary wavenumber is from DFT's curvature along a direction that the optimiser's model gave, so its size is a lower limit. Stiff vibrations are the harmonic ones above 1300 cm⁻¹, of the atoms around the reacting bonds alone. Bader's charges are left out where their basins were doubtful, and on a slab with covalent bonds between like atoms, where their signs can mislead. Löwdin's are on another scale, and are too positive by the electrons that their orbitals miss, as their mean shows. Atoms' moments are Hirshfeld's. A slab's gap and edges are those of the whole thin slab at its k-points, surface states and underside included, so they aren't the material's own. Those points omit Γ, so they can overstate even the slab's gap, and serve only to compare states. Where a molecule has no bound empty level, its LUMO is a state of its box. The dipole is the whole cell's, and is positive where its positive end is on top.", "in_order": [{"state": "the surface before the step", "is": "a minimum", "bonded_neighbours_Å": {"C30": "Si15 1.84, Si14 1.85, Si46 1.85", "C31": "Si15 1.84, Si16 1.85, Si47 1.85"}, "loewdin_charges_e": {"C30": -0.78, "C31": -0.78, "mean of all atoms": 0.04}, "moments_muB": {"cell": 2.0, "C31": 0.61, "C30": 0.61, "Si15": 0.11}, "gap_eV": {"r²SCAN+rVV10": 1.62, "HSE06-D3(BJ)": 2.3}, "band_edges_from_the_vacuum_eV": {"r²SCAN+rVV10": {"highest_filled": -5.94, "lowest_empty": -4.33}, "HSE06-D3(BJ)": {"highest_filled": -6.32, "lowest_empty": -4.02}}, "dipole_e_Å": -2.42}, {"state": "the arriving gas", "is": "a molecule of AlC₃H₉", "lengths_Å": {"Al223–C224": 1.95}, "stiff_vibrations_per_cm": [1443, 1447, 3010, 3071, 3097], "bonded_neighbours_Å": {"Al223": "C232 1.95, C228 1.95, C224 1.95", "C224": "H226 1.09, H227 1.09, H225 1.10, Al223 1.95"}, "loewdin_charges_e": {"Al223": 1.21, "C224": -0.89, "mean of all atoms": 0.03}, "homo_lumo_gap_eV": {"r²SCAN+rVV10": 5.76, "HSE06-D3(BJ)": 6.41}}, {"state": "the path's start", "is": "a minimum", "energy_eV": -0.49, "lengths_Å": {"Al223–C30": 3.93, "C224–C31": 3.41, "Al223–C224": 1.97}, "stiff_vibrations_per_cm": [1436, 1441, 2994, 3056, 3089], "bonded_neighbours_Å": {"C30": "Si15 1.83, Si46 1.85, Si14 1.85", "C31": "Si15 1.83, Si16 1.85, Si47 1.85", "Al223": "C228 1.96, C232 1.96, C224 1.97", "C224": "H227 1.09, H225 1.09, H226 1.10, Al223 1.97"}, "loewdin_charges_e": {"C30": -0.77, "C31": -0.77, "Al223": 1.1, "C224": -0.86, "mean of all atoms": 0.04}, "moments_muB": {"cell": 2.0, "C31": 0.6, "C30": 0.6, "Si15": 0.11}, "gap_eV": {"r²SCAN+rVV10": 1.58, "HSE06-D3(BJ)": 2.26}, "dipole_e_Å": -2.59}, {"state": "the saddle", "is": "a saddle", "energy_eV": 0.67, "lengths_Å": {"Al223–C30": 3.57, "C224–C31": 2.4, "Al223–C224": 2.05}, "angles_deg": {"C224–Al223–C30": 72, "Al223–C224–C31": 114}, "imaginary_wavenumber_per_cm": 671, "stiff_vibrations_per_cm": [1310, 1454, 2773, 3122, 3198], "bonded_neighbours_Å": {"C30": "Si15 1.79, Si46 1.82, Si14 1.82", "C31": "Si16 1.86, Si15 1.86, Si47 1.88", "Al223": "C232 1.94, C228 1.95, C224 2.05", "C224": "H226 1.08, H227 1.09, H225 1.11, Al223 2.05"}, "loewdin_charges_e": {"C30": -1.03, "C31": -0.7, "Al223": 1.14, "C224": -0.69, "mean of all atoms": 0.04}, "moments_muB": {"cell": 0.0, "C31": 0.21, "C30": -0.15}, "gap_eV": {"r²SCAN+rVV10": 0.25, "HSE06-D3(BJ)": 0.82}, "dipole_e_Å": -2.2}, {"state": "intermediate 1", "is": "a minimum", "energy_eV": -1.55, "lengths_Å": {"Al223–C30": 3.34, "C224–C31": 1.55, "Al223–C224": 2.59}, "stiff_vibrations_per_cm": [1340, 1503, 1517, 2846, 2946, 3081], "bonded_neighbours_Å": {"C30": "Si15 1.77, Si46 1.81, Si14 1.81", "C31": "C224 1.55, Si15 1.88, Si16 1.89, Si47 1.94", "Al223": "H207 1.73, C232 1.93, C228 1.94, Si15 2.94", "C224": "H226 1.09, H225 1.10, H227 1.11, C31 1.55"}, "loewdin_charges_e": {"C30": -1.1, "C31": -0.73, "Al223": 1.15, "C224": -0.42, "mean of all atoms": 0.04}, "gap_eV": {"r²SCAN+rVV10": 2.64, "HSE06-D3(BJ)": 3.25}, "dipole_e_Å": -1.87, "other_bonds_since_the_reactants": "Si15–Al223 and H207–Al223 formed"}, {"state": "the path's end", "is": "a minimum", "energy_eV": -3.18, "lengths_Å": {"Al223–C30": 2.02, "C224–C31": 1.56, "Al223–C224": 3.09}, "stiff_vibrations_per_cm": [1387, 1476, 1506, 2973, 3037, 3086], "bonded_neighbours_Å": {"C30": "Si14 1.88, Si15 1.89, Si46 1.91, Al223 2.02", "C31": "C224 1.56, Si16 1.88, Si15 1.89, Si47 1.91", "Al223": "C232 1.95, C228 1.96, C30 2.02, Si14 2.96, Si15 2.97", "C224": "H226 1.09, H227 1.10, H225 1.10, C31 1.56"}, "loewdin_charges_e": {"C30": -1.03, "C31": -0.73, "Al223": 1.03, "C224": -0.43, "mean of all atoms": 0.04}, "gap_eV": {"r²SCAN+rVV10": 3.35, "HSE06-D3(BJ)": 3.97}, "dipole_e_Å": -2.38, "other_bonds_since_the_reactants": "Si14–Al223 and Si15–Al223 formed"}]}, "structures": {"about": "Positions in Å of the reacting groups and the atoms that hold them, with the vacuum along +z. The slab is periodic in its plane, so two bonded atoms may be printed a cell apart. The minima and saddles are r²SCAN+rVV10's.", "the path's start": "Si14 3.06 8.77 12.76; Si15 6.15 8.80 12.73; Si16 9.24 8.77 12.76; C30 4.60 9.50 12.05; C31 7.70 9.50 12.05; Si46 4.61 9.75 10.22; Si47 7.69 9.75 10.22; Al223 6.18 10.66 15.47; C224 7.78 11.56 14.77; H225 7.75 11.72 13.69; H226 7.83 12.56 15.22; H227 8.72 11.05 15.01; C228 6.31 9.44 17.00; H229 6.39 10.00 17.93; H230 5.43 8.79 17.10; H231 7.19 8.80 16.94; C232 4.47 11.46 14.94; H233 4.42 12.48 15.35; H234 4.37 11.57 13.86; H235 3.59 10.93 15.31", "the saddle": "Si14 3.11 8.80 12.74; Si15 6.08 8.77 12.68; Si16 9.26 8.74 12.75; C30 4.61 9.61 12.10; C31 7.69 9.49 12.09; Si46 4.61 9.75 10.28; Si47 7.68 9.77 10.23; Al223 6.02 10.71 15.20; C224 7.30 11.24 13.68; H225 6.46 10.99 13.00; H226 7.70 12.22 13.44; H227 8.06 10.54 14.01; C228 6.85 9.98 16.80; H229 7.13 10.78 17.49; H230 6.17 9.32 17.34; H231 7.76 9.41 16.58; C232 4.26 11.53 15.12; H233 4.27 12.45 15.71; H234 3.96 11.78 14.10; H235 3.49 10.88 15.55", "the path's end": "Si14 3.08 8.74 12.75; Si15 6.15 8.68 12.74; Si16 9.23 8.71 12.75; C30 4.63 9.68 12.23; C31 7.69 9.64 12.20; Si46 4.62 9.77 10.32; Si47 7.69 9.77 10.29; Al223 4.65 11.06 13.71; C224 7.68 10.87 13.15; H225 6.88 11.59 12.93; H226 8.59 11.46 13.10; H227 7.57 10.54 14.19; C228 4.74 10.42 15.56; H229 5.65 10.81 16.03; H230 3.91 10.87 16.11; H231 4.72 9.34 15.74; C232 4.37 12.99 13.79; H233 4.96 13.35 14.64; H234 4.60 13.60 12.92; H235 3.32 13.18 14.05"}, "notes_on_the_results": {"doubts": ["Off the path, the search met a minimum at -0.59 eV in r²SCAN+rVV10, in which bonds have already changed (Si15–Al223 formed, and Al223–C232 parted). So there may be an easier way, and no value counts from it.", "Another proposed path, which might be lower, came to nothing in DFT. The path has a hump, at which no saddle was found.", "One of the potential's lowest adsorbed complexes reacted as DFT relaxed it, by this step or another, so there may be a way with no barrier, or a deeper well before the saddle.", "The total spin changes between the path's start and the saddle. The crossing between the spin states wasn't calculated, and may lie higher or slow the step.", "The program warned of the electronic state or energy of the saddle (changed order)."]}, "run_times": ["relaxations with the learned potential PET-MAD and D3(BJ) (222 atoms): 36 s on 8 vCPUs (Intel Xeon).", "r²SCAN+rVV10 relaxation in our DFT code, with the learned potential PET-MAD choosing the steps, 14 runs (222 to 235 atoms): 77 to 2,202 s each on 16 vCPUs (AMD EPYC, Intel Xeon).", "r²SCAN+rVV10 single point in our DFT code, with a search for lower electronic states, 18 runs (222 to 235 atoms): 205 to 1,046 s each on 16 vCPUs (AMD EPYC, Intel Xeon).", "search for the step's paths with the learned potential PET-MAD and D3(BJ), 2 runs (235 atoms): 4,181 to 7,980 s each on 16 vCPUs (AMD EPYC).", "r²SCAN+rVV10 relaxation of a molecule in our DFT code, with the learned potential PET-MAD choosing the steps (13 atoms): 23 s on 8 vCPUs (AMD EPYC).", "r²SCAN+rVV10 single point of a molecule in our DFT code, with a search for lower electronic states (13 atoms): 24 s on 8 vCPUs (AMD EPYC).", "r²SCAN+rVV10 search for saddles and their ends in our DFT code, with the learned potential PET-MAD choosing the steps, 2 runs (235 atoms): 16,023 to 36,919 s each on 16 vCPUs (AMD EPYC, Intel Xeon).", "search for the lowest product with the learned potential PET-MAD and D3(BJ) (235 atoms): 581 s on 16 vCPUs (AMD EPYC).", "rev-vdW-DF2 single point of a molecule in our DFT code, with a search for lower electronic states (13 atoms): 16 s on 8 vCPUs (AMD EPYC).", "RPBE single point of a molecule in our DFT code, with a search for lower electronic states (13 atoms): 10 s on 8 vCPUs (AMD EPYC).", "HSE06-D3(BJ) single point of a molecule in our DFT code, with a search for lower electronic states (13 atoms): 24 s on 8 vCPUs (AMD EPYC).", "ωB97M-V single point of a molecule in our DFT code, with a search for lower electronic states (13 atoms): 51 s on 8 vCPUs (AMD EPYC).", "rev-vdW-DF2 single point in our DFT code, with a search for lower electronic states, 4 runs (222 to 235 atoms): 141 to 331 s each on 16 vCPUs (AMD EPYC, Intel Xeon).", "RPBE single point in our DFT code, with a search for lower electronic states, 4 runs (222 to 235 atoms): 116 to 247 s each on 16 vCPUs (AMD EPYC).", "HSE06-D3(BJ) single point in our DFT code, with a search for lower electronic states, 3 runs (222 to 235 atoms): 25 to 53 s each on one H200.", "ωB97M-V single point in our DFT code, with a search for lower electronic states, 2 runs (222 to 235 atoms): 83 to 100 s each on one H200.", "r²SCAN+rVV10 force constants by finite differences in our DFT code, 8 runs (222 to 235 atoms): 1,375 to 6,763 s each on 16 vCPUs (AMD EPYC, Intel Xeon).", "r²SCAN+rVV10 force constants by finite differences in our DFT code (13 atoms): 178 s on 8 vCPUs (AMD EPYC).", "rev-vdW-DF2 single points on 4 structures in our DFT code, with a search for lower electronic states (235 atoms): 779 s on 16 vCPUs (AMD EPYC).", "RPBE single points on 4 structures in our DFT code, with a search for lower electronic states (235 atoms): 872 s on 16 vCPUs (Intel Xeon).", "HSE06-D3(BJ) single points on 4 structures in our DFT code, with a search for lower electronic states (235 atoms): 6,269 s on 16 vCPUs (AMD EPYC).", "HSE06-D3(BJ) single point in our DFT code, with a search for lower electronic states (235 atoms): 27 s on one H100.", "ωB97M-V single point in our DFT code, with a search for lower electronic states (235 atoms): 118 s on one H100."]}